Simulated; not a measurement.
{"defect": "a vacancy of O", "place": "4.2 Å into the amorphous Al₂O₃ from interface 1, orthorhombic Hf₀.₅Zr₀.₅O₂(100) under amorphous Al₂O₃", "stack": "orthorhombic Hf₀.₅Zr₀.₅O₂(100) on amorphous Al₂O₃", "series": ["the vacancy at site 212 in a stack of orthorhombic Hf₀.₅Zr₀.₅O₂(100) on amorphous Al₂O₃, and in stacks of the same bonding, by the share of Zr among Hf and Zr", "the O vacancy in a stack of orthorhombic Hf₀.₅Zr₀.₅O₂(100) on amorphous Al₂O₃, by its depth at interface 1, orthorhombic Hf₀.₅Zr₀.₅O₂(100) under amorphous Al₂O₃"], "model": "The clean cell has 285 atoms and is 11.3 × 11.3 Å in the plane. It repeats 13 Å of orthorhombic Hf₀.₅Zr₀.₅O₂ and 11 Å of amorphous Al₂O₃, with no vacuum. The periodic stack has 13 Å of orthorhombic Hf₀.₅Zr₀.₅O₂(100), at its own lattice, and 11 Å of amorphous Al₂O₃, with two abrupt interfaces and no hydrogen. The crystal's longest axis is normal to the interfaces, so it is polarised along them, and not across them. The glass was melted and quenched between the crystal's faces, with springs to keep the crystal whole, on the learned potential NEP89, and then annealed on the learned potential PET-MAD, while a restraint kept the layers from polarising along the normal. This one was chosen from 8 that r²SCAN relaxed, by their energies, gaps, built-in fields and odd coordinations. It was made with Hf, of which Zr then replaced half, in an ordered pattern. r²SCAN aged it by keeping whichever of 322 local disturbances lowered it, and relaxed its atoms and its period. The disorder of so small a cell leaves a built-in field of about 0.3 V/nm in the orthorhombic Hf₀.₅Zr₀.₅O₂, in r²SCAN. It is one model of many possible local structures.", "method": "Plane-wave PAW DFT in our DFT code, with waves that fade out about a cutoff of 510 eV and end at 561, the one k-point (¼, ¼, ¼) and 0.01 eV of Gaussian smearing. The meta-GGA r²SCAN and the screened hybrid HSE06 each relaxed all the atoms, at a fixed lattice. The learned potential PET-MAD, which knows no charge, relaxed 52 starts near this site and proposed 18 forms. Rough neutral single points, and then the relaxed states' orbitals, suggested which charges could be stable with the Fermi level between about 0.2 and 5.9 eV on HSE06's scale below. No charge past ±4 was tried, nor past ±2 in a cell that differs from the clean one only by an O atom or an added H. r²SCAN relaxed the likeliest forms, and some that were built by rule, with the charge +2, +1 or 0. In each charge that it held, it also relaxed any new form among the lowest two that another learned potential found from those forms and 32 or more distortions. That search had two rounds, whose starts and forms are counted together, repeats included. The second had more and other distortions, and handed up to twice as many forms to r²SCAN. HSE06 relaxed the lowest of them and further starts, with the charge +2, +1 or 0. Each charge's lowest state was then solved again, in every functional, with a free spin and a search for lower electronic states. A charge counts only if it stays at the defect. Its periodic images are removed by this study's own solution of Komsa and Pasquarello's model, with a Gaussian charge and a fitted dipole between layers of calculated permittivity, lined up at the far atoms. As a check, HSE06 relaxed each state again in a cell of twice the area, without that search. A layer's band edges are calculated apart, in the same functional on a k-mesh, and lined up by the potential at its inner atoms. They are the bulk material's, and lack a thin layer's confinement, though a monolayer's are those of the lone sheet. A crystal's have r²SCAN's shift from spin–orbit coupling, which nothing else has, and a glass's lie in the tails of its bands. No energy has vibrations or temperature.", "known_errors": "Against 10 measured levels of dangling bonds at Si and SiC under SiO₂, HSE06 was 0.58 eV off on average (28% of the gap). That failed our check, as it did no better between like cases than predicting no change. On Si its +1/0 levels were on average 0.31 eV too low (28%), and its 0/−1 levels 0.13 eV too high (12%). On SiC those of a C adatom over a second-layer C, which may not be the measured centre, were 2.01 eV too high (62%). Against 46 measured levels of main-group defects in bulk crystals, placed in the middle of such stacks' channels, HSE06 gave a value for 43, and was 0.13 eV off on average (7% of the gap). That missed our marks, but beat predicting no change between like cases. Against 24 measured levels of transition metals placed likewise, HSE06 was 0.18 eV off on average (13% of the gap). That passed our check. Against 9 measured levels in insulators, which are less surely assigned, HSE06 gave a value for 7, and was 0.54 eV off on average (8% of the insulator's calculated gap), mostly too low. That missed our marks, but beat predicting no change between like cases. Against 36 measured valence offsets at insulators, HSE06 was 0.73 eV off on average (36% of their size), mostly too low. That missed our marks, but beat predicting no change between like cases. HSE06's isotropic hyperfine couplings were a median of 22% from 9 measured ones. That missed our marks, but beat predicting no change between like cases. A 4×4 k-mesh moved r²SCAN's formation energies of seven defects by up to 0.03 eV (about 1%) in a stack on Si that is 12 Å wide, and a Si vacancy's by 0.18 eV (about 5%) in one of 11 Å. The search for forms had one round unless the method says two, and it can miss a lower one, above all in a glass. After one round, a harder search put some charge over 0.1 eV lower in r²SCAN in 18 of 70 random defects, by 0.55 eV on average (19% of those formation energies) and up to 1.3. After two, a third round did so in 8 of 50 others, by 0.47 eV on average (23% of those formation energies) and up to 1.0. A state with fewer than two unpaired electrons had our DFT code's light search for lower electronic states, and its standard one lowered none of 180 such states. In 139 defects, VASP's r²SCAN levels on the same structures differed by 0.02 eV on average (0.8% of the first layer's HSE06 gap).", "notes": ["A cell of twice the area moves HSE06's energy of charge +2 by -0.20 eV, so the values aren't converged to better than that.", "No vacancy was annealed. An ionic glass can close up around an ionised one, so charge +2 may reach lower forms, which would raise its levels. In two bulk cells of amorphous IGZO, anneals gained 0.5 to 0.9 eV, though much of that may have been the glass's own ageing.", "In HSE06 the valence band of amorphous Al₂O₃ reaches into the gap of orthorhombic Hf₀.₅Zr₀.₅O₂, to 0.48 eV, so a level or a Fermi level under that lies in that band."], "conventions": "Edges, levels and orbitals count from each functional's own valence edge of orthorhombic Hf₀.₅Zr₀.₅O₂, where that layer comes nearest to the defect. A formation energy has the Fermi level there, and exchanges atoms with O₂ molecules. Atoms keep their numbers in the clean stack. The near atoms' places count from the defect's centre, with z across the layers. Each is at its periodic image nearest that, so a bond may cross the cell's edge. An IAO charge is an atom's charge in our DFT code's intrinsic atomic orbitals. A distortion includes any shift of whole layers against each other, which so small a cell can exaggerate.", "the_site_in_the_clean_stack_in_HSE06": {"atoms": [{"atom": "O212", "bonds_angstrom": ["Al 1.751", "Al 1.831", "Al 1.915"], "bond_angles_degrees": [97.9, 113.9, 146.9], "iao_charge": -0.89}], "distances_between_its_neighbours_angstrom": [2.83, 3.0, 3.51]}, "band_edges_eV": {"HSE06": {"orthorhombic Hf₀.₅Zr₀.₅O₂": {"valence": 0.0, "conduction": 5.57}, "amorphous Al₂O₃": {"valence": 0.48, "conduction": 5.92}}, "HISS": {"orthorhombic Hf₀.₅Zr₀.₅O₂": {"valence": 0.0, "conduction": 6.44}, "amorphous Al₂O₃": {"valence": 0.49, "conduction": 7.0}}, "TASK": {"orthorhombic Hf₀.₅Zr₀.₅O₂": {"valence": 0.0, "conduction": 5.2}, "amorphous Al₂O₃": {"valence": 0.59, "conduction": 6.71}}, "r²SCAN": {"orthorhombic Hf₀.₅Zr₀.₅O₂": {"valence": 0.0, "conduction": 4.45}, "amorphous Al₂O₃": {"valence": 0.58, "conduction": 4.95}}, "G₀W₀ from HSE06, in the bulk crystal, on HSE06's scale, with no like correction to the defect's levels": {"known_error": "G₀W₀'s edges aren't shown to be better than the hybrids'. It has no vertex terms or vibrations, its gap of Si is 1.41 eV, or 26% over the 1.12 measured at room temperature, and a start from r²SCAN made seven crystals' gaps 6 to 15% narrower.", "orthorhombic Hf₀.₅Zr₀.₅O₂": {"valence": -0.77, "conduction": 5.62}}}, "lowest held charges as the Fermi level rises through the gap of orthorhombic Hf₀.₅Zr₀.₅O₂": {"HSE06": ["+2", "0"], "HISS": ["+2", "0"], "TASK": ["+2", "0"], "r²SCAN": ["+2", "0"]}, "charge_transition_levels": [{"charges": "+2/+1", "eV": {"HSE06": 3.83, "HISS": 4.43, "TASK": 3.84, "r²SCAN": 3.07}, "against orthorhombic Hf₀.₅Zr₀.₅O₂": {"in the gap": ["HSE06", "HISS", "TASK", "r²SCAN"]}, "in_HSE06": {"both_charges_can_be_the_lowest": false, "mass_weighted_distortion_angstrom_root_u": 8.3, "note": "The two charges differ in their bonds, so the distortion and any relaxation energy include that rebonding, which may have a barrier.", "from the edges of orthorhombic Hf₀.₅Zr₀.₅O₂, eV": {"over_valence": 3.83, "under_conduction": 1.73}, "from the edges of amorphous Al₂O₃, eV": {"over_valence": 3.35, "under_conduction": 2.09}, "at the fixed atoms of charge +2": {"vertical_level_eV": 5.59, "relaxation_energy_eV": 1.76}, "at the fixed atoms of charge +1": {"vertical_level_eV": 1.42, "relaxation_energy_eV": 2.41}, "eV in a cell of twice the area": 3.98}}, {"charges": "+2/0", "eV": {"HSE06": 3.72, "HISS": 4.37, "TASK": 3.64, "r²SCAN": 3.0}, "against orthorhombic Hf₀.₅Zr₀.₅O₂": {"in the gap": ["HSE06", "HISS", "TASK", "r²SCAN"]}, "in_HSE06": {"both_charges_can_be_the_lowest": true, "mass_weighted_distortion_angstrom_root_u": 10.3, "note": "The two charges differ in their bonds, so the distortion and any relaxation energy include that rebonding, which may have a barrier.", "from the edges of orthorhombic Hf₀.₅Zr₀.₅O₂, eV": {"over_valence": 3.72, "under_conduction": 1.85}, "from the edges of amorphous Al₂O₃, eV": {"over_valence": 3.23, "under_conduction": 2.2}, "eV in a cell of twice the area": 3.82}}, {"charges": "+1/0", "eV": {"HSE06": 3.6, "HISS": 4.31, "TASK": 3.44, "r²SCAN": 2.94}, "against orthorhombic Hf₀.₅Zr₀.₅O₂": {"in the gap": ["HSE06", "HISS", "TASK", "r²SCAN"]}, "in_HSE06": {"both_charges_can_be_the_lowest": false, "mass_weighted_distortion_angstrom_root_u": 7.0, "note": "The two charges differ in their bonds, so the distortion and any relaxation energy include that rebonding, which may have a barrier.", "from the edges of orthorhombic Hf₀.₅Zr₀.₅O₂, eV": {"over_valence": 3.6, "under_conduction": 1.96}, "from the edges of amorphous Al₂O₃, eV": {"over_valence": 3.12, "under_conduction": 2.32}, "at the fixed atoms of charge +1": {"vertical_level_eV": 5.26, "relaxation_energy_eV": 1.65}, "at the fixed atoms of charge 0": {"vertical_level_eV": 1.47, "relaxation_energy_eV": 2.14}, "eV in a cell of twice the area": 3.67}}], "U = E(q+1) + E(q−1) − 2E(q), in eV, by q": {"+1": {"HSE06": -0.23, "HISS": -0.12, "TASK": -0.4, "r²SCAN": -0.12}}, "charge_states": [{"charge": "+2", "formation_energy_eV": {"HSE06": -0.89, "HISS": -1.72, "r²SCAN": 0.84}, "in_HSE06": {"net_spin_moment_mu_B": 0, "atoms": [{"atom": "Al195", "bonds_angstrom": {"O283": 1.742, "O222": 1.747, "O282": 1.857, "O247": 1.867}, "bond_angles_degrees": [90.4, 95.8, 106.2, 110.0, 113.3, 134.8], "iao_charge": 1.38, "iao_charge_in_the_clean_stack": 1.37}, {"atom": "Al179", "bonds_angstrom": {"O211": 1.765, "O247": 1.825, "O231": 1.841, "O205": 2.046}, "bond_angles_degrees": [93.3, 97.8, 101.2, 117.5, 122.7, 124.6], "iao_charge": 1.35, "iao_charge_in_the_clean_stack": 1.38}, {"atom": "Al152", "bonds_angstrom": {"O230": 1.762, "O243": 1.886, "O228": 1.891, "O231": 1.964, "O285": 2.011}, "iao_charge": 1.32, "iao_charge_in_the_clean_stack": 1.28}, {"atom": "Al189", "bonds_angstrom": {"O277": 1.724, "O238": 1.746, "O263": 1.786, "O271": 1.793}, "bond_angles_degrees": [85.1, 98.4, 102.1, 116.7, 124.8, 125.4], "iao_charge": 1.4, "iao_charge_in_the_clean_stack": 1.35}, {"atom": "O247", "bonds_angstrom": {"Al179": 1.825, "Al195": 1.867, "Al190": 2.012}, "bond_angles_degrees": [95.0, 131.2, 132.3], "iao_charge": -0.87, "iao_charge_in_the_clean_stack": -0.91}], "distances_across_the_defect_angstrom": {"Al195–Al179": 3.36, "Al179–Al152": 3.41, "Al195–Al152": 3.89}, "new_bonds_angstrom": {"Al153–O255": 2.01, "Al179–O205": 2.05, "Al190–O263": 1.94, "Al195–O247": 1.87}, "broken_bonds_angstrom": {"Al189–O247": 3.18}, "largest_move_of_a_host_atom_angstrom": {"within 5 Å": 1.07, "beyond": 0.37}, "localised_orbitals": [{"eV": 5.27, "spin": "both", "filling": 0.0, "share_on_the_near_atoms": 0.67, "largest_shares": {"Al195": 0.15, "Al152": 0.12, "O247": 0.08, "O282": 0.05}}], "included_correction_for_periodic_images_eV": 0.4, "near_atoms_angstrom": {"O247": [-1.47, 0.55, 0.49], "Al195": [-0.15, 1.63, -0.26], "Al152": [0.75, -2.09, 0.39], "O231": [-1.19, -2.24, 0.12], "Al179": [-2.39, -0.88, -0.18], "O282": [1.61, 2.03, 0.15], "O283": [-0.28, 1.78, -1.99], "O228": [0.98, -2.03, -1.49], "O217": [2.09, 0.35, -1.92], "O285": [0.22, -1.9, 2.32], "O243": [2.47, -1.54, 0.93], "O222": [-0.67, 3.11, 0.5], "O211": [-2.75, -0.2, -1.77], "Al197": [2.97, 1.3, -0.71], "Al200": [0.74, 0.84, -3.2], "O150": [2.0, 0.25, 2.79], "Al190": [-2.68, 0.8, 2.08], "O253": [-0.51, -0.44, -3.43], "O230": [1.25, -3.76, 0.68], "O263": [-2.91, 2.67, 1.63], "O271": [-2.89, 2.77, -1.54], "O205": [-4.35, -1.24, 0.25], "Al189": [-3.73, 2.75, 0.04], "O238": [-4.47, 1.28, -0.53], "O277": [-5.16, 3.63, 0.42]}}, "change of HSE06's formation energy in a cell of twice the area, eV": -0.2, "higher_forms_without_the_electronic_search": {"HSE06": [{"eV_higher": 0.04, "net_spin_moment_mu_B": 0, "new_bonds_angstrom": {"O131–Al165": 1.95, "O149–Al157": 1.94, "Al153–O255": 2.09, "Al172–O274": 2.09, "Al179–O205": 1.92, "Al190–O263": 2.19, "Al195–O220": 1.89}, "broken_bonds_angstrom": {"O149–Al180": 2.85, "Al204–O205": 2.42}}], "r²SCAN": [{"eV_higher": 0.15, "net_spin_moment_mu_B": 0, "new_bonds_angstrom": {"O131–Al165": 1.95, "O149–Al157": 1.94, "Al153–O255": 2.09, "Al172–O274": 2.08, "Al179–O205": 1.93, "Al190–O263": 2.15, "Al195–O220": 1.89}, "broken_bonds_angstrom": {"O149–Al180": 2.85, "Al204–O205": 2.4}}, {"eV_higher": 0.78, "net_spin_moment_mu_B": 0, "new_bonds_angstrom": {"Al153–O255": 2.11, "Al179–O205": 1.92}, "broken_bonds_angstrom": {"Al204–O205": 2.4}}]}}, {"charge": "+1", "formation_energy_eV": {"HSE06": 2.94, "HISS": 2.7, "r²SCAN": 3.9}, "in_HSE06": {"net_spin_moment_mu_B": 1, "atoms": [{"atom": "Al195", "bonds_angstrom": {"O283": 1.763, "O222": 1.778, "O282": 1.796}, "bond_angles_degrees": [93.7, 102.4, 114.5], "iao_charge": 1.07, "iao_charge_in_the_clean_stack": 1.37}, {"atom": "Al179", "bonds_angstrom": {"O247": 1.752, "O211": 1.753, "O231": 1.856, "O205": 1.926}, "bond_angles_degrees": [97.2, 100.3, 100.3, 116.5, 117.2, 121.4], "iao_charge": 1.35, "iao_charge_in_the_clean_stack": 1.38}, {"atom": "Al152", "bonds_angstrom": {"O230": 1.807, "O243": 1.915, "O228": 1.942, "O231": 2.019, "O285": 2.024}, "iao_charge": 1.22, "iao_charge_in_the_clean_stack": 1.28}, {"atom": "Al204", "bonds_angstrom": {"O244": 1.878, "O269": 1.901, "O214": 1.915, "O257": 1.932, "O226": 1.972}, "iao_charge": 1.32, "iao_charge_in_the_clean_stack": 1.3}, {"atom": "O205", "bonds_angstrom": {"Al187": 1.805, "Al175": 1.826, "Al179": 1.926}, "bond_angles_degrees": [113.5, 117.6, 118.5], "iao_charge": -0.86, "iao_charge_in_the_clean_stack": -0.9}], "distances_across_the_defect_angstrom": {"Al179–Al152": 3.52, "Al195–Al152": 3.62, "Al195–Al179": 3.81}, "new_bonds_angstrom": {"Al179–O205": 1.93}, "broken_bonds_angstrom": {"Al204–O205": 2.44}, "largest_move_of_a_host_atom_angstrom": {"within 5 Å": 0.92, "beyond": 0.26}, "hirshfeld_spins": {"Al195": 0.46, "Al152": 0.16}, "hyperfine_couplings_MHz": [{"atom": "Al195", "isotope": "Al-27", "isotropic": 811.8, "principal_values": [776.1, 776.4, 882.8]}, {"atom": "Al152", "isotope": "Al-27", "isotropic": 89.7, "principal_values": [82.8, 82.8, 103.6]}, {"atom": "O282", "isotope": "O-17", "isotropic": -41.3, "principal_values": [-52.8, -35.6, -35.3]}, {"atom": "O283", "isotope": "O-17", "isotropic": -32.1, "principal_values": [-41.9, -27.3, -27.1]}], "localised_orbitals": [{"eV": 2.24, "spin": "up", "filling": 1.0, "share_on_the_near_atoms": 0.93, "largest_shares": {"Al195": 0.48, "Al152": 0.13}}, {"eV": 4.83, "spin": "down", "filling": 0.0, "share_on_the_near_atoms": 0.86, "largest_shares": {"Al195": 0.37, "Al152": 0.15}}], "included_correction_for_periodic_images_eV": 0.1, "near_atoms_angstrom": {"Al195": [0.31, 1.67, -0.33], "Al152": [0.69, -1.86, 0.39], "O231": [-1.3, -2.06, 0.14], "O247": [-2.45, 0.76, 0.56], "O228": [0.99, -1.98, -1.52], "Al179": [-2.6, -0.79, -0.25], "O283": [-0.12, 1.86, -2.03], "O217": [2.15, 0.41, -1.91], "O285": [0.16, -1.81, 2.35], "O282": [1.94, 2.28, 0.11], "O243": [2.49, -1.52, 0.96], "O222": [-0.54, 3.03, 0.44], "O211": [-2.8, -0.16, -1.88], "Al200": [0.78, 0.85, -3.24], "O150": [2.01, 0.28, 2.8], "Al197": [3.13, 1.34, -0.75], "O253": [-0.52, -0.4, -3.47], "O230": [1.09, -3.6, 0.67], "O214": [-2.83, -1.1, 2.51], "O205": [-4.42, -1.23, 0.17], "O257": [-4.61, 0.56, 2.49], "O244": [4.82, -1.56, 1.97], "Al204": [-4.73, -1.37, 2.59], "Al175": [-5.63, 0.01, -0.42], "Al187": [-4.89, -2.97, 0.15], "O226": [-4.69, -3.24, 1.98], "O269": [-4.78, -1.47, 4.49]}}, "change of HSE06's formation energy in a cell of twice the area, eV": -0.06, "higher_forms_without_the_electronic_search": {"HSE06": [{"eV_higher": 0.15, "net_spin_moment_mu_B": 1, "new_bonds_angstrom": {"Al153–O255": 2.12, "Al179–O205": 1.97, "Al190–O263": 2.05, "Al195–O247": 2.11}, "broken_bonds_angstrom": {"Al189–O247": 2.84, "Al204–O205": 2.35}}], "r²SCAN": [{"eV_higher": 0.1, "net_spin_moment_mu_B": 1, "new_bonds_angstrom": {"Al153–O255": 2.12, "Al179–O205": 1.97, "Al190–O263": 2.03, "Al195–O247": 2.09}, "broken_bonds_angstrom": {"Al189–O247": 2.86, "Al204–O205": 2.34}}, {"eV_higher": 0.22, "net_spin_moment_mu_B": 1, "new_bonds_angstrom": {"Al172–O274": 1.87, "Al179–O205": 1.92, "Al195–O217": 2.01}, "broken_bonds_angstrom": {"Al172–O217": 2.97, "Al204–O205": 2.49}}]}}, {"charge": "0", "formation_energy_eV": {"HSE06": 6.55, "HISS": 7.02, "r²SCAN": 6.85}, "in_HSE06": {"net_spin_moment_mu_B": 0, "atoms": [{"atom": "Al195", "bonds_angstrom": {"O283": 1.801, "O222": 1.818, "O282": 1.821, "Al179": 2.701}, "bond_angles_degrees": [89.9, 91.4, 99.2, 105.4, 109.6, 151.8], "iao_charge": 0.91, "iao_charge_in_the_clean_stack": 1.37}, {"atom": "Al179", "bonds_angstrom": {"O247": 1.762, "O211": 1.782, "O231": 1.856, "Al195": 2.701}, "bond_angles_degrees": [83.7, 94.7, 106.1, 118.0, 119.8, 127.3], "iao_charge": 1.07, "iao_charge_in_the_clean_stack": 1.38}, {"atom": "Al152", "bonds_angstrom": {"O230": 1.814, "O243": 1.849, "O231": 1.902, "O228": 1.942, "O285": 2.154}, "iao_charge": 1.22, "iao_charge_in_the_clean_stack": 1.28}], "distances_across_the_defect_angstrom": {"Al195–Al179": 2.7, "Al179–Al152": 2.92, "Al195–Al152": 3.56}, "new_bonds_angstrom": {"Al179–Al195": 2.7}, "largest_move_of_a_host_atom_angstrom": {"within 5 Å": 0.17, "beyond": 0.08}, "localised_orbitals": [{"eV": 2.16, "spin": "both", "filling": 1.0, "share_on_the_near_atoms": 0.93, "largest_shares": {"Al195": 0.33, "Al179": 0.22, "O247": 0.08, "Al152": 0.07}}], "included_correction_for_periodic_images_eV": 0.0, "near_atoms_angstrom": {"Al195": [0.26, 1.57, -0.36], "Al179": [-1.63, -0.36, -0.38], "Al152": [0.76, -1.89, 0.33], "O231": [-1.12, -2.08, 0.09], "O247": [-2.54, 0.79, 0.6], "O228": [1.07, -2.02, -1.58], "O283": [-0.06, 1.95, -2.09], "O282": [1.89, 2.21, 0.12], "O217": [2.17, 0.41, -1.94], "O285": [0.15, -1.86, 2.39], "O243": [2.47, -1.51, 0.92], "O222": [-0.53, 3.01, 0.41], "O211": [-2.59, -0.1, -1.85], "O150": [1.97, 0.25, 2.81], "Al197": [3.12, 1.33, -0.74], "Al200": [0.82, 0.89, -3.26], "O253": [-0.46, -0.37, -3.51], "O230": [1.17, -3.63, 0.65]}}, "change of HSE06's formation energy in a cell of twice the area, eV": 0.01, "higher_forms_without_the_electronic_search": {"r²SCAN": [{"eV_higher": 0.18, "net_spin_moment_mu_B": 0, "new_bonds_angstrom": {"Al179–O205": 1.93}, "broken_bonds_angstrom": {"Al204–O205": 2.46}}]}}], "to_add_to_HSE06's_formation_energies_eV": {"with O from amorphous Al₂O₃ that is in equilibrium with the element Al": -5.0}, "agreement_of_the_functionals": {"formation_energies_of_one_sign": "2 of 3"}, "run_times": ["r²SCAN relaxation in our DFT code, 7 runs (284 to 285 atoms): 124 to 235 s each on 16 vCPUs (AMD EPYC, Intel Xeon).", "search of the defect's forms with the learned potential PET-MAD, 2 runs (284 atoms): 300 to 343 s each on 16 vCPUs (Intel Xeon).", "r²SCAN single point with a search for lower states in our DFT code (285 atoms): 318 s on 16 vCPUs (AMD EPYC).", "r²SCAN rough single points on the proposed forms in our DFT code, 4 runs (284 atoms): 56 to 329 s each on 16 vCPUs (AMD EPYC 9755, Intel Xeon 6975P-C).", "r²SCAN relaxation in our DFT code, 10 runs (284 to 285 atoms): 14 to 25 s each on one H100.", "relaxations with a learned potential, and not DFT, 6 runs (284 atoms): 12 to 24 s each on one shared H100.", "r²SCAN single point with a search for lower states in our DFT code, 3 runs (284 atoms): 16 to 25 s each on one H100.", "HSE06 relaxation in our DFT code (285 atoms): 685 s on 16 vCPUs (AMD EPYC).", "HSE06 single point with a search for lower states in our DFT code (285 atoms): 51 s on one H200.", "HSE06 relaxation in our DFT code, 9 runs (284 to 570 atoms): 19 to 113 s each on one H100.", "HSE06 single point with a search for lower states in our DFT code, 7 runs (284 atoms): 49 to 211 s each on one H100.", "HISS single point with a search for lower states in our DFT code, 3 runs (284 atoms): 63 to 71 s each on one H100.", "HISS single point with a search for lower states in our DFT code (285 atoms): 72 s on one H200.", "TASK single point with a search for lower states in our DFT code, 3 runs (284 atoms): 18 to 26 s each on one H100.", "TASK single point with a search for lower states in our DFT code (285 atoms): 287 s on 16 vCPUs (AMD EPYC)."]}